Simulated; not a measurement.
{"formula": "GdVF6", "space_group": "Fm-3m", "property": "Bader charges", "method": {"name": "r²SCAN+U (U = 1 eV on V), with Bader's analysis of the density", "program": "our DFT code", "known_error": "In our tests on over 100 crystals, our DFT code's and VASP's mean charges of an element differed by 0.01 e in the median, and by about 0.3 e at most, in perchlorates, where our DFT code's match a calculation with all the electrons."}, "notes": ["A Bader charge is not an oxidation state: in a salt it's usually smaller, and in an alloy it also counts how the atoms share the space.", "Our own script averages the atoms' charges, and gives any maximum of the density on a bond between two like atoms of a non-metal or metalloid to those atoms.", "The remaining notes are on the crystal's structure and ground state.", "In our tests on five chlorides and bromides, the gap in r²SCAN with a U was up to 1.5 eV too narrow. We have tested no fluoride, whose gap may be several eV too narrow.", "r²SCAN+U can choose the wrong magnetic order, or give one to a crystal that really has none."], "caution": "The crystal's structure or ground state is in some doubt; see the notes after the results.", "values": {"mean_charges_e": {"Gd": 2.39, "V": 2.17, "F": -0.76}, "mean_basin_volumes_Å3": {"Gd": 15.0, "V": 7.8, "F": 16.9}}, "structure": {"cell": {"a": 8.316}, "sites": [["Gd", "4a", 0, 0, 0], ["V", "4b", 0.5, 0.5, 0.5], ["F", "24e", 0.2667, 0, 0]], "relaxed_in": "r²SCAN+U (U = 1 eV on V)", "starting_structure": "a calculated one from the Open Quantum Materials Database"}, "ground_state": {"method": "r²SCAN+U", "program": "our DFT code", "energy_above_hull_meV_per_atom": 71, "magnetic_order": "ferrimagnetic", "kind_of_order_is_decided_in_this_method": false}, "notes_on_the_results": {"notes": ["The basins leave out 14% of the cell, where the density is under 0.001 electrons per bohr³.", "The remaining notes are on the crystal's structure and ground state.", "The magnetic order is undecided, since the lowest states are too close to rank with confidence.", "The gap depends on the order: in r²SCAN+U and on the same k-points, another state, with opposed spins and no net moment, has a gap that is 0.09 eV wider."]}, "run_times": {"this_property": ["Our DFT code, r²SCAN+U single point with Bader charges (8 atoms, 320 k-points, spin-polarised): 32 s on 4 vCPUs (Intel Xeon)."]}}